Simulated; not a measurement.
{"formula": "HfO2", "space_group": "P2_1/c", "property": "point defect", "of": {"defect": "F on O's site", "site": ["O", "4e", 0.4302, 0.1667, 0.6556]}, "method": {"name": "r²SCAN supercell at one k-point, searched from several starting structures in PBEsol, corrected for its size, and set against HSE06's band edges, with the energies of the states that are stable or nearly so from a larger supercell of 144 atoms", "program": "VASP 6.6.1, with our DFT code for the band edges and the permittivity, and pydefect 0.10.1 for the correction", "known_error": "Twenty donors' levels were 0.15 eV from measured ones on average, but the seven deeper than 0.1 eV were 0.4 off and the worst 1.4; formation energies were 0.5 eV off for Schottky and Frenkel pairs, nearly all in halides, and a like calculation of neutral oxygen vacancies was 0.8 eV off; those tests had no larger supercell."}, "notes": ["Only the nearest neighbours are listed, so longer bonds may be left out. An element's sites are numbered in the order in which the structure lists them. HSE06 often makes so wide a gap too narrow, by a few tenths of an eV or, in the widest, by over 2 eV, so levels may lie further from one edge or both than is given, and one just inside the true gap may be missed. The edges' error also passes into the formation energies of charged states, and of those with a shallow or localised carrier.", "The remaining notes are on the crystal's structure and ground state.", "The gap in r²SCAN is typically 20 to 30% too narrow, by our tests."], "caution": "Some of these results are doubtful; see the notes after them.", "structure": {"cell": {"a": 5.115, "b": 5.181, "c": 5.296, "beta": 99.48}, "sites": [["Hf", "4e", 0.2238, 0.0419, 0.2918], ["O", "4e", 0.0519, 0.7424, 0.5216], ["O", "4e", 0.4302, 0.1667, 0.6556]], "relaxed_in": "r²SCAN", "starting_structure": "a measured one from the Crystallography Open Database"}, "values": {"host_band_gap_eV": 5.69, "stable_charges": null, "transition_levels": [{"charges": "+1/0", "above_valence_band_eV": null, "below_conduction_band_eV": null}, {"charges": "0/-1", "above_valence_band_eV": null, "below_conduction_band_eV": null}], "formation_energy_with_fermi_level_at_valence_band_top_eV": {"+1": -4.36, "0": null, "-1": 6.46}, "formation_energy_with_fermi_level_in_mid_gap_eV": -1.51, "growth_for_these_energies": {"favours_the_defect": "most", "chemical_potentials_from_elements_at_0_K_eV": {"F": -5.07, "O": -5.67}, "in_equilibrium_with": ["solid HfF₄ from the Materials Project", "solid Hf₆O (structure by analogy)"]}, "unpaired_electrons": {"+1": 0, "0": 1, "-1": 0}}, "ground_state": {"method": "r²SCAN", "program": "our DFT code", "energy_above_hull_meV_per_atom": 0, "magnetic_order": "none"}, "notes_on_the_results": {"notes": ["Charges from +1 to −1 were calculated, in a supercell of 72 atoms whose images lie 9.5 Å apart. There, at one mean-value k-point, away from Γ, VASP relaxed 39 defect structures with PBEsol, and then, with r²SCAN, the best at each charge that the defect held. A relaxation stops, often at its first step in the second functional, once it is predicted to gain under 4 meV more in the first or 8 meV in the second, and that gain is counted. One that runs out of steps may have up to 50 meV left. The size correction (after Kumagai and Oba) uses a static permittivity of 15 to 20 by axis. Each of two sites of O had its own search through the charges. The numbers here are for the site O2, on which the defect costs least in r²SCAN, to within 0.05 eV, at a charge of 0.", "Aligned by the mean electrostatic potential, HSE06's valence-band top lies 0.69 eV below r²SCAN's, and its conduction-band bottom 0.45 eV above r²SCAN's, whose gap is 4.55 eV with the supercell's settings. These values leave out spin–orbit coupling, which hardly changes the ground state's gap. Unless it is said below, a deep level stays put while those edges move, so its depth changes by that edge's shift.", "With r²SCAN, VASP also relaxed the states that are stable or nearly so in a larger supercell, of 144 atoms whose images lie 12.4 Å apart, and corrected them likewise. That changed their energies by 0.00 eV at +1, 0.00 eV at 0 with the electron trapped and −0.01 eV at −1. The results include those changes, while the structures, the relaxation that follows a capture and any other state's energy are the first cell's. Counting from the valence-band top, the first cell alone gave (+1/0) at 5.24 eV; (0/−1) unsettled at 5.59 eV. Not all of that is settled.", "The charges' crossing (+1/−1) lies 5.41 eV above the valence-band top.", "At a charge of +1, it has 3 Hf at 2.15 to 2.28 Å and 2 O at 2.48 to 2.54 Å, where O had 3 Hf at 2.04 to 2.14 Å and 2 O at 2.53 to 2.57 Å. At a charge of −1, it has 3 Hf at 2.11 to 2.29 Å and 1 O at 2.47 Å, where O had 3 Hf at 2.04 to 2.14 Å and 1 O at 2.57 Å. At a charge of 0 the defect has the localised electron. It is shared by two Hf, which close from 3.36 to 3.23 Å and hold 38% and 16% of its orbital.", "The following capture's numbers are only for information, and aren't settled, since the energy of one of its two charges isn't. At a charge of 0 the defect can capture a hole from the valence-band top, which frees 5.24 eV. The atoms then move, by 2.0 amu^½ Å in mass-weighted distance, and give 0.83 eV to phonons, so the emission peaks at 4.41 eV. Of that relaxation, 0.32 eV is the correction for the cell's size, mostly for the ions' polarisation beyond it. The motion and its forces are only those within the cell. By the forces that set off that motion, the phonons' mean energy is 66 meV, and so the Huang–Rhys factor is 13. That makes the band 0.55 eV wide at half its height in the cold, and 0.60 eV at 300 K. The two states' parabolas cross 5.8 eV up, which is the classical barrier to capture without light. Any error in HSE06's gap passes into these energies.", "The levels on the other site are only for information, and are from r²SCAN's energies in the first supercell, counted from HSE06's valence-band top. On O1 it costs 0.48 eV more in mid-gap, and has (+1/−1) at 5.31 eV; (−1/−2) at 5.36 eV; (−2/−3) at 5.66 eV.", "At a charge of 0 the electron is loosely trapped. In our tests such ones came out up to 1.1 eV deeper than in HSE06, so that charge's energy and levels aren't settled.", "These numbers aren't settled, and are only for information. The charges that came out stable are +1, 0 and −1. With the Fermi level at the valence-band top, the formation energy came out at 0.88 eV at a charge of 0. A localised carrier's energy is from an orbital of the distorted cell without it, and moves with its band edge from r²SCAN to HSE06. Counted from the valence-band top, the runs put the level (+1/0) at 5.24 eV and the level (0/−1) at 5.57 eV.", "F₂ and O₂ are taken as no richer than at 1000 K and 1 bar, and all else is at 0 K. With the Fermi level less than 4.36 eV above the valence-band top its energy is below zero, so it would form until it had pushed the Fermi level back."]}, "run_times": {"this_property": ["Our DFT code, r²SCAN single point (12 atoms, 72 k-points): 15 s on 4 vCPUs (Intel Xeon).", "Our DFT code, HSE06 single point with band energies (12 atoms, 40 k-points, bands at 5 k-points): 63 s on 16 vCPUs (Intel Xeon).", "Our DFT code, r²SCAN single point with band energies (12 atoms, 126 k-points, bands at 4 k-points): 15 s on 4 vCPUs (Intel Xeon).", "Our DFT code, r²SCAN DFPT Γ-point phonons, permittivity and Born charges with their ground state (12 atoms, 72 k-points, further k-points of its own for the field's response): 29 s on 16 vCPUs (Intel Xeon).", "pydefect, finite-size charge corrections, 53 runs: 2 to 4 s each on 4 vCPUs, summing to 2.0 min.", "Its runs, timed or not, include those on the perfect crystal, and any on an element, but not those behind its hull of competing phases."]}}